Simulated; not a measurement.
{"formula": "YMoN3", "space_group": "Pmc2_1", "property": "refractive index and optical absorption", "method": {"name": "r²SCAN by independent particles, moved to HSE06's gap, without excitons, local fields, phonons or spin–orbit coupling", "program": "dft", "known_error": "In our tests on 54 crystals with direct gaps over 1.2 eV, it missed the refractive index measured below the gap by 3% on average, while Abbe numbers were about a quarter too high, and absorption near the edge was often only half the measured."}, "notes": ["The onsets share the error of HSE06's gap. In our tests on 150 semiconductors to which it gave 1 to 4 eV, HSE06 missed the measured gap by 0.3 eV on average, and was up to about 1 eV too narrow in ionic ones.", "Coordinates of k are in the reciprocal axes of the conventional cell.", "The remaining notes are on the crystal's structure and ground state.", "The gap in r²SCAN is typically 20 to 30% too narrow, by our tests."], "values": {"refractive_index_at_long_wavelengths": 2.92, "electronic_permittivity": 8.55, "refractive_index_at_589_nm": 3.19, "refractive_index_at_589_nm_by_polarisation": {"along a": 3.23, "along b": 3.38, "along c": 2.95}, "birefringence_at_long_wavelengths": 0.348, "birefringence_at_589_nm": 0.434, "abbe_number": null, "onset_of_direct_absorption_at_1_per_μm_eV": 2.75, "onset_above_band_gap_eV": 0.86, "onset_of_direct_absorption_at_10_per_μm_eV": 3.1, "direct_absorption_at_589_nm_per_μm": 0, "efficiency_of_an_ideal_solar_cell_0.5_μm_thick_by_direct_absorption_percent": 5.6}, "structure": {"cell": {"a": 3.534, "b": 5.966, "c": 6.175}, "sites": [["Y", "2a", 0, 0.1539, 0], ["Mo", "2b", 0.5, 0.3072, 0.4731], ["N", "2a", 0, 0.2268, 0.3678], ["N", "2b", 0.5, 0.1079, 0.7008], ["N", "2b", 0.5, 0.4169, 0.0822]], "relaxed_in": "r²SCAN", "starting_structure": "a calculated one from the Alexandria database"}, "ground_state": {"method": "r²SCAN", "program": "dft", "energy_above_hull_meV_per_atom": 34, "magnetic_order": "none"}, "notes_on_the_results": {"notes": ["Every transition is moved up by 0.72 eV, which makes the least direct gap 2.58 eV, as in HSE06. The band gap in HSE06 is 1.89 eV, and without phonons nothing is absorbed between the two.", "The transition across r²SCAN's least direct gap, at the zone-boundary point k = (0, 0.5, 0), is forbidden or nearly so: its Kane energy 2|p|²/m is under 0.01 eV. The first transition at that point whose mean Kane energy is 1 eV or more lies 1.99 eV higher.", "Some polarisation reaches 1 per μm at 2.67 eV, and at 2.81 eV all of them do, a spread of 0.14 eV. By axis, it is first reached at 2.67 eV along a, 2.79 eV along b and 2.81 eV along c.", "Up to 10 eV, the mean ε₂, smoothed by 0.1 eV, has peaks of 12 at 4.2 eV, 9.9 at 6.2 eV and 8.5 at 8.0 eV.", "The mean index rises by 0.2870 from 656 to 486 nm, for an Abbe number of 7.6, which doesn't count, since the crystal absorbs at or near those wavelengths.", "Sunlight (AM1.5G) offers 17.1 mA/cm² above the band gap of 1.89 eV, of which a film 500 nm thick on a mirror, with no reflection at its front, absorbs 3.9 by direct transitions. With only the radiative loss of a perfect absorber with that gap, a film's efficiency would be 5.6%. With so indirect a gap a real film also absorbs with a phonon's help, as silicon does, and could be far more efficient.", "The remaining notes are on the crystal's structure and ground state.", "The crystal lies 34 meV per atom above another structure of this formula, one from the Materials Project in space group C2/c."]}, "run_times": {"this_property": ["HSE06 single point with band energies (10 atoms, 128 k-points, bands at 1 k-point): 17 s on 16 vCPUs (AMD EPYC).", "r²SCAN single point with independent-particle optics (10 atoms, 128 k-points, 90 bands, k·p interpolation between the k-points): 44 s on 4 vCPUs (AMD EPYC).", "r²SCAN single point with independent-particle optics (10 atoms, 128 k-points, 1 k-point for the optics, 35 empty bands): 26 s on 4 vCPUs (AMD EPYC).", "Together these used 9.2 vCPU-minutes."]}}